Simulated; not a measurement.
{"formula": "MgIr", "space_group": "Pm-3m", "property": "Bader charges", "method": {"name": "r²SCAN, with Bader's analysis of the density", "program": "our DFT code", "known_error": "In our tests on over 100 crystals, our DFT code's and VASP's mean charges of an element differed by 0.01 e in the median, and by about 0.3 e at most, in perchlorates, where our DFT code's match a calculation with all the electrons."}, "notes": ["A Bader charge is not an oxidation state: in a salt it's usually smaller, and in an alloy it also counts how the atoms share the space.", "Our own script averages the atoms' charges, and gives any maximum of the density on a bond between two like atoms of a non-metal or metalloid to those atoms.", "Electrons between the atoms, as in an electride, count as an atom's unless the density has a maximum there.", "The values leave out spin–orbit coupling."], "caution": "The crystal's structure or ground state is in some doubt; see the notes after the results.", "values": {"mean_charges_e": {"Mg": 1.62, "Ir": -1.62}, "mean_basin_volumes_Å3": {"Mg": 4.8, "Ir": 24.7}}, "structure": {"cell": {"a": 3.09}, "sites": [["Mg", "1a", 0, 0, 0], ["Ir", "1b", 0.5, 0.5, 0.5]], "relaxed_in": "r²SCAN", "starting_structure": "a calculated one from the Open Quantum Materials Database"}, "ground_state": {"method": "r²SCAN", "program": "our DFT code", "energy_above_hull_meV_per_atom": 107, "magnetic_order": "none"}, "notes_on_the_results": {"notes": ["The remaining notes are on the crystal's structure and ground state.", "The crystal lies 107 meV per atom above another structure of this formula, one from the Materials Project in space group Cmce."]}, "run_times": {"this_property": ["Our DFT code, r²SCAN single point with Bader charges (2 atoms, 6,750 k-points): 6 s on 4 vCPUs (Intel Xeon)."]}}